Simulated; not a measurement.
{"formula": "TlHg3Cl7", "space_group": "C2/m", "property": "electric field gradients and quadrupole couplings", "method": {"name": "r²SCAN+rVV10", "program": "dft", "known_error": "These runs use's own PAW data, which differ from the ground state's."}, "notes": ["The gradients are for atoms at rest. Vzz is the tensor's principal value of largest size. A coupling is the size of eQVzz/h, for the isotope's tabulated quadrupole moment Q (Stone, IAEA, INDC(NDS)-0833, 2021). A site's number counts its element's sites in the structure's order.", "Spin–orbit coupling is left out, which can move the gradients at and beside Tl and Hg. In our tests it moved some heavy elements' by next to nothing, and Bi's in Bi₂Se₃ by over half.", "The remaining notes are on the crystal's structure and ground state.", "Without spin–orbit coupling, the gap in r²SCAN+rVV10 of a halide of Tl or Pb is typically about 10% too narrow."], "structure": {"cell": {"a": 8.617, "b": 10.854, "c": 6.304, "beta": 97.46}, "sites": [["Tl", "2a", 0, 0, 0], ["Hg", "2b", 0, 0.5, 0], ["Hg", "4h", 0, 0.2612, 0.5], ["Cl", "2c", 0, 0, 0.5], ["Cl", "4i", 0.3451, 0, 0.2788], ["Cl", "8j", 0.1608, 0.2808, 0.2232]], "relaxed_in": "r²SCAN+rVV10", "starting_structure": "a calculated one from the Alexandria database"}, "values": {"sites": {"Tl": {"Vzz_1e21_V_per_m2": -14.7, "asymmetry": 0.38}, "Hg1": {"Vzz_1e21_V_per_m2": -50.2, "asymmetry": 0.23, "Vzz_axis": "towards a neighbouring Cl", "isotope": "201Hg", "quadrupole_coupling_size_MHz": 470, "highest_NQR_line_MHz": 237}, "Hg2": {"Vzz_1e21_V_per_m2": -44.8, "asymmetry": 0.45, "Vzz_axis": "towards a neighbouring Cl", "isotope": "201Hg", "quadrupole_coupling_size_MHz": 419, "highest_NQR_line_MHz": 217}, "Cl1": {"Vzz_1e21_V_per_m2": 10.4, "asymmetry": 0.76, "isotope": "35Cl", "quadrupole_coupling_size_MHz": 20.5, "highest_NQR_line_MHz": 11.2}, "Cl2": {"Vzz_1e21_V_per_m2": 19.9, "asymmetry": 0.06, "isotope": "35Cl", "quadrupole_coupling_size_MHz": 39.3, "highest_NQR_line_MHz": 19.6}, "Cl3": {"Vzz_1e21_V_per_m2": 19.5, "asymmetry": 0.11, "isotope": "35Cl", "quadrupole_coupling_size_MHz": 38.4, "highest_NQR_line_MHz": 19.3}}}, "ground_state": {"method": "r²SCAN+rVV10", "program": "dft", "energy_above_hull_meV_per_atom": 22, "magnetic_order": "none"}, "notes_on_the_results": {"notes": ["We haven't compared a gradient at Tl, Hg1 and Hg2 with measurement, so the known error doesn't cover it."]}, "run_times": {"this_property": ["r²SCAN+rVV10 single point with electric field gradients (11 atoms, 144 k-points): 46 s on 4 vCPUs (Intel Xeon)."]}}